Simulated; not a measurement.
{"formula": "Ni2IrPt2", "space_group": "R-3m", "property": "orbital make-up of the electronic states", "method": {"name": "r²SCAN, with Löwdin's projections of the states", "program": "our DFT code", "known_error": "In our tests on 61 crystals, our DFT code and VASP agreed within 0.05 eV on a centre and 1 point on a share nine times in ten, but another choice of orbitals often changes a share by 10 to 60% of itself, and typically moves a centre by 0.1 eV, or by 0.3 for an early metal's d and 0.7 for a metal's p."}, "notes": ["Our DFT code projects the states on free atoms' orbitals, made orthogonal by Löwdin's method, and our own script averages over energy, so counts and shares are approximate.", "A shell's centre is the mean energy of the middle 80% of its filled states, over all its element's atoms, and its marks are the means around their 10% and 90% points. Its count includes its share of the bonds, so a formally empty shell has one too.", "Energies are from the Fermi level, and states are counted down to −12 eV. A shell may have gaps between its marks, so its centre is a mean and needn't be a level. Weight in a distant band can pull a mark far out, and the centre too.", "Densities of states are of both spins, and are converged to about 5%, except beside narrow peaks and in dips. Those at the Fermi level are averaged over about 0.1 eV, so beside a steep edge they take in its tail.", "The rest of the states lies in shells that aren't named, such as most elements' outer s, or in no orbital, as between the atoms. Most metals' empty p shells aren't projected on, so their neighbours' counts and shares take in part of that weight.", "These states are calculated without spin–orbit coupling, which would split Ir 5d and Pt 5d.", "The remaining notes are on the crystal's structure and ground state.", "r²SCAN can give a metal moments that are too large, or that the real one lacks, and can choose the wrong order."], "structure": {"cell": {"a": 2.69, "c": 32.372}, "sites": [["Ni", "6c", 0, 0, 0.397], ["Ir", "3a", 0, 0, 0], ["Pt", "6c", 0, 0, 0.1291]], "relaxed_in": "r²SCAN", "starting_structure": "a calculated one from the Alexandria database"}, "values": {"filled_shells": {"Ni 3d": {"electrons_per_atom": 8.7, "centre_eV": -2.13, "lower_mark_eV": -4.3, "upper_mark_eV": -0.5}, "Ir 5d": {"electrons_per_atom": 7.9, "centre_eV": -3.64, "lower_mark_eV": -6.2, "upper_mark_eV": -0.7}, "Pt 5d": {"electrons_per_atom": 9.0, "centre_eV": -3.65, "lower_mark_eV": -6.4, "upper_mark_eV": -0.8}}, "states_at_the_fermi_level_per_eV_per_atom": 1.29, "mean_states_per_eV_per_atom_in_ranges_from_the_fermi_level": {"−1.5 to 0 eV": 1.52, "−0.3 to 0 eV": 1.34, "0 to 0.3 eV": 1.11, "0 to 1.5 eV": 0.68}, "shares_at_the_fermi_level_percent": {"Ni 3d": 54, "Pt 5d": 30, "Ir 5d": 11, "the rest": 5}, "states_at_the_fermi_level_per_eV_per_atom_of_its_element": {"Ni 3d": 1.72, "Ir 5d": 0.7, "Pt 5d": 0.97}}, "ground_state": {"method": "r²SCAN", "program": "our DFT code", "energy_above_hull_meV_per_atom": 104, "magnetic_order": "ferromagnetic"}, "notes_on_the_results": {"notes": ["Within 1.5 eV of the Fermi level the density of states, per eV and atom and averaged over about 0.1 eV, is highest (1.95) at −1.40 eV. Within 1.5 eV of the Fermi level it is lowest (0.31) at +1.30 eV."]}, "run_times": {"this_property": ["Our DFT code, r²SCAN single point with density of states, 2 runs (5 atoms, 28×28×28 k-mesh for the density of states, spin-polarised): 2.6 min (15×15×15 k-mesh) and 6.1 min (23×23×23 k-mesh) on 16 vCPUs (Intel Xeon)."]}}